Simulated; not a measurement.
{"formula": "Rb3Np3ZrS8", "space_group": "R-3m", "property": "orbital make-up of the electronic states", "method": {"name": "r²SCAN+rVV10, with Löwdin's projections of the states", "program": "our DFT code", "known_error": "In our tests on 61 crystals, our DFT code and VASP agreed within 0.05 eV on a centre and 1 point on a share nine times in ten, but another choice of orbitals often changes a share by 10 to 60% of itself, and typically moves a centre by 0.1 eV, or by 0.3 for an early metal's d and 0.7 for a metal's p."}, "notes": ["Our DFT code projects the states on free atoms' orbitals, made orthogonal by Löwdin's method, and our own script averages over energy, so counts and shares are approximate.", "A shell's centre is the mean energy of the middle 80% of its filled states, over all its element's atoms, and its marks are the means around their 10% and 90% points. Its count includes its share of the bonds, so a formally empty shell has one too.", "Energies are from the valence-band top, and states are counted down to −12 eV, or −17 for Rb 4p, Np 6d, Zr 4d and S 3p. A shell may have gaps between its marks, so its centre is a mean and needn't be a level. Weight in a distant band can pull a mark far out, and the centre too.", "In reality the 5f states of Np are much changed by spin–orbit coupling and by correlation, which are left out, so their figures are only a rough guide.", "The shares of the highest filled and the lowest empty state are means over any states that are degenerate with them. Those within 0.3 eV can differ, since a flatter band nearby can outweigh that state.", "The rest of the states lies in shells that aren't named, such as most elements' outer s, or in no orbital, as between the atoms. Most metals' empty p shells aren't projected on, so their neighbours' counts and shares take in part of that weight.", "The d shell of Np is wide enough to take in part of the neighbours' states, so its weight in the filled states can be too high.", "These states are calculated without spin–orbit coupling, which would split Rb 4p.", "The remaining notes are on the crystal's structure and ground state.", "A partly filled 5f shell has several states in r²SCAN, and a calculation can end in one that is up to 0.1 eV per atom above the lowest, with another gap and another ranking of the magnetic orders.", "The ground state's moments on neptunium are the spins alone, without the orbital moments that spin–orbit coupling brings. The real moments on neptunium, and their order, may be quite different, or they may vanish.", "r²SCAN puts the filled 5f levels of neptunium too high and the empty ones too low, so the real gap may be much wider than r²SCAN's.", "With spin–orbit coupling a gap in r²SCAN+rVV10 is usually too narrow, so it needn't be nearer the real one than the gap without.", "r²SCAN+rVV10 can choose the wrong magnetic order, or give one to a crystal that really has none."], "caution": "The crystal's structure or ground state is in some doubt; see the notes after the results.", "structure": {"cell": {"a": 8.099, "c": 23.141}, "sites": [["Rb", "9d", 0.5, 0, 0.5], ["Np", "9e", 0.5, 0, 0], ["Zr", "3a", 0, 0, 0], ["S", "6c", 0, 0, 0.2678], ["S", "18h", 0.1555, 0.8445, 0.062]], "relaxed_in": "r²SCAN+rVV10", "starting_structure": "a calculated one from the Alexandria database"}, "values": {"filled_shells": {"Rb 4p": {"electrons_per_atom": 6.0, "centre_eV": -11.96, "lower_mark_eV": -12.5, "upper_mark_eV": -11.7}, "Np 6d": {"electrons_per_atom": 1.9, "centre_eV": null, "lower_mark_eV": null, "upper_mark_eV": -2.5}, "Np 5f": {"electrons_per_atom": 4.2, "centre_eV": -0.79, "lower_mark_eV": -2.4, "upper_mark_eV": -0.4}, "Zr 4d": {"electrons_per_atom": 2.5, "centre_eV": null, "lower_mark_eV": null, "upper_mark_eV": -2.4}, "S 3p": {"electrons_per_atom": 4.7, "centre_eV": -3.44, "lower_mark_eV": -4.6, "upper_mark_eV": -2.5}}, "shares_within_0.3_eV_of_the_valence_band_top_percent": {"Np 5f": 78, "S 3p": 15, "Np 6d": 4, "Zr 4d": 2, "the rest": 1}, "shares_within_0.3_eV_of_the_conduction_band_bottom_percent": {"Zr 4d": 36, "Np 6d": 34, "S 3p": 14, "Np 5f": 6, "the rest": 11}, "shares_of_the_highest_filled_state_percent": {"Np 5f": 76, "S 3p": 23, "the rest": 1}, "shares_of_the_lowest_empty_state_percent": {"Np 6d": 39, "Zr 4d": 36, "S 3p": 12, "the rest": 13}, "other_spins_edge_below_the_valence_band_top_eV": 2.16, "other_spins_edge_above_the_conduction_band_bottom_eV": 0.35, "top_and_bottom_have_opposite_spins": false}, "ground_state": {"method": "r²SCAN+rVV10", "program": "our DFT code", "energy_above_hull_meV_per_atom": 12, "magnetic_order": "ferromagnetic", "kind_of_order_is_decided_in_this_method": false}, "notes_on_the_results": {"notes": ["Part of Np 6d lies far down, among the s bands, which pull its lower mark down to −13.3 eV, and can pull its centre too, which comes out at −5.15 eV, so neither is given as a value.", "Part of Zr 4d lies far down, among the s bands, which pull its lower mark down to −10.2 eV, and can pull its centre too, which comes out at −4.30 eV, so neither is given as a value.", "The highest energy at which Rb 4p holds most of the states is −11.51 eV, and the next band begins 6.20 eV above that.", "The remaining notes are on the crystal's structure and ground state.", "The magnetic order is undecided, since the lowest states are too close to rank with confidence.", "The gap depends on the order: in r²SCAN+rVV10 and on the same k-points, another state, with opposed spins and no net moment, has a gap that is 0.09 eV wider."]}, "run_times": {"this_property": ["Our DFT code, r²SCAN+rVV10 single point with density of states (15 atoms, 5×5×5 k-mesh, 9×9×9 k-mesh for the density of states, spin-polarised): 3.2 min on 16 vCPUs (Intel Xeon)."]}}